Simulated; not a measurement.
{"material": "ZrO2 with Gd on 12.5% of the cation sites and compensating vacancies on 3.12% of the O sites, stress-free", "series": ["Fluorite oxides with 4 Gd on cation sites and 2 anion vacancies, in a cell of 32 formula units, stress-free: the host changes", "ZrO2 with 4 X on cation sites and 2 anion vacancies, in a cell of 32 formula units, stress-free: the element X changes", "ZrO2 with 2n Gd on cation sites and n anion vacancies, in a cell of 32 formula units, stress-free: the number n changes"], "method": "Plane-wave PAW DFT in our DFT code, with static nuclei, in a neutral periodic cell of 32 formula units, Zr28Gd4O62. Structures were searched with the learned potential PET-MAD, which also proposed the steps, and relaxed on r²SCAN+rVV10's forces at the k-point (¼, ¼, ¼). Values in r²SCAN, PBEsol and LDA are each relaxed again in that functional, on its own lattice, and HSE06's are single points on the r²SCAN+rVV10 structures. Energies, gaps and charges are taken on four k-points that include Γ, after a search for lower electronic states, which also tries spin in the main method, and in the others if the gap is narrow. A gap is between the last filled and the first empty level there, a defect's included. The smooth cutoff is centred at 570 eV, or 510 eV in HSE06. The cell's edges are free and its angles held, but for the monoclinic phase's own. The polar phase's long axis is a, its polar and spacer layers alternate along b, and its polar axis is c. Space groups are those of the pure oxides. Each phase was tested for a plateau by relaxing its atoms further, towards 0.001 eV/Å, and then its cell if they moved, and any fall of over 0.5 meV per formula unit was kept. The cations are in one fixed quasi-random arrangement. The 4f shell of Gd is held in the core. Coordinations are Hoppe's effective ones, with their weighted bond lengths. PET-MAD tried each compensating vacancy or guest anion on each site in turn, separately in each stress-free phase. With several such vacancies that reaches only a few of their arrangements, so a phase's lowest one may lie several to tens of meV per formula unit under the one that is given. The search for the tetragonal phase leans against forms in which Hf and Zr lose their eighth bond, and of two searches for a sevenfold phase, one that keeps it whole is preferred to one that half collapses. Two cells' levels are lined up by the mean electrostatic potential at their O atoms. There is no vibrational, surface or interface energy.", "known_errors": ["The checks against measurements give mean differences, for r²SCAN+rVV10 unless another method is named. Our marks were set beforehand. A value's is in brackets, and changes between compositions or stresses have to be within 50% of their size, with 80% going the right way.", "The polar phase's lattice constants, against measured ones of HfO2 with Ce, Y or Zr and of ZrO2: 0.6% off on 16 values (mark 1%). This met our marks.", "The HSE06 gap, against a film of Hf0.5Zr0.5O2: 6% too high on 1 value (mark 10%). This met our marks.", "The tetragonal phase's energy over the monoclinic's at 0 K, against the heats of that change in hot HfO2 and ZrO2: 28% too high on 2 values (mark 30%); the change is 98% off. This missed our marks.", "Whether the dopants with which one lab found a high remanent polarisation (Y, La, Sr, Ba, Nd, Sm and Er) favour polar over monoclinic HfO2, at 6.25%, more than those with a low one (Al, Ga, In, Mg, Co and Ni): 42 of 42 pairs go the right way. This met our marks. The order within either group wasn't tested.", "Which way HfO2's phases move with more Y, Sr, Ba, Mg or Ce, against experiment: 5 of 6 go the right way. This met our marks. The wrong one is Mg's.", "Other dopants weren't checked, nor the effects of vacancies or strain.", "VASP's r²SCAN+rVV10 differs by 6% on 23 energies (of 36 meV per formula unit on average).", "In undoped crystals, on 33 energies (of 47 meV per formula unit on average), the differences from the RPA are 6% for r²SCAN+rVV10, 33% for r²SCAN, 13% for PBEsol, 35% for LDA and 50% for HSE06.", "A doped cell's stress-free phases are searched twice, the second time harder. So a lower form may remain.", "Another quasi-random arrangement of the dopants changed 84 energies between phases by 24% on average, and 28 meV per formula unit at most."], "doubts": ["Some of these results are doubtful; see the notes after them."], "energy_over_the_polar_phase_meV_per_formula_unit": {"monoclinic (P2₁/c)": {"r²SCAN+rVV10": -25.1, "r²SCAN": -37.8, "PBEsol": -38.5, "LDA": -27.0, "HSE06": -48.6, "methods_agree_on_the_sign": "yes"}, "antipolar orthorhombic (Pbca)": {"r²SCAN+rVV10": -16.3, "r²SCAN": -12.5, "PBEsol": -12.8, "LDA": -19.4, "HSE06": -10.4, "methods_agree_on_the_sign": "yes"}, "tetragonal (P4₂/nmc)": {"r²SCAN+rVV10": -54.9, "r²SCAN": -45.1, "PBEsol": -50.0, "LDA": -73.1, "HSE06": -43.8, "methods_agree_on_the_sign": "yes"}}, "lowest_of_these": {"r²SCAN+rVV10": "tetragonal", "r²SCAN": "tetragonal", "PBEsol": "tetragonal", "LDA": "tetragonal", "HSE06": "monoclinic"}, "r²SCAN+rVV10_over_the_polar_phase_in_two_other_quasi_random_arrangements_searched_once_meV_per_formula_unit": [{"monoclinic": -3.2, "antipolar": -14.3, "tetragonal": -47.6}, {"monoclinic": -3.8, "antipolar": 1.2, "tetragonal": -38.4}], "changes": {"from": "ZrO2, stress-free", "the monoclinic (P2₁/c) phase's energy over the polar phase's, in meV per formula unit": {"r²SCAN+rVV10": 9.1, "r²SCAN": 12.6, "PBEsol": 14.2, "LDA": 12.5, "HSE06": 14.1, "methods_agree_on_the_sign": "yes"}, "the antipolar orthorhombic (Pbca) phase's energy over the polar phase's, in meV per formula unit": {"r²SCAN+rVV10": -2.5, "r²SCAN": -2.5, "PBEsol": -1.6, "LDA": -6.2, "HSE06": -3.0, "methods_agree_on_the_sign": "too close to tell"}, "the tetragonal (P4₂/nmc) phase's energy over the polar phase's, in meV per formula unit": {"r²SCAN+rVV10": -81.7, "r²SCAN": -75.5, "PBEsol": -76.0, "LDA": -83.2, "HSE06": -75.5, "methods_agree_on_the_sign": "yes"}, "the polar phase's gap, in eV": {"r²SCAN+rVV10": -0.49, "r²SCAN": -0.42, "PBEsol": -0.38, "LDA": -0.41, "HSE06": -0.51, "methods_agree_on_the_sign": "yes"}, "the polar phase's last filled and first empty levels, in eV": {"HSE06": [0.0, -0.5]}}, "phases": {"polar orthorhombic (Pca2₁)": {"search": "PET-MAD relaxed 283 starts, of which 223 kept this phase, and r²SCAN+rVV10 refined 18.", "r²SCAN+rVV10": {"a_b_c_A": [5.293, 5.11, 5.166], "volume_per_cation_site_A3": 34.94, "by_element": {"Gd": {"coordination": 6.9, "bond_A": 2.33, "bader_charge_e": 2.21}, "Zr": {"coordination": 6.5, "bond_A": 2.137, "bader_charge_e": 2.68}, "O": {"coordination": 3.3, "bond_A": 2.15, "bader_charge_e": -1.35}}, "mean_anion_shifts_from_fluorite_A": {"tetragonal_along_a": 0.312, "polar_along_c": 0.24, "antipolar_along_c": 0.231}, "rms_shift_from_the_pure_phase_A": 0.17}, "r²SCAN": {"a_b_c_A": [5.309, 5.122, 5.179]}, "PBEsol": {"a_b_c_A": [5.279, 5.099, 5.152]}, "LDA": {"a_b_c_A": [5.228, 5.064, 5.114]}, "gap_eV": {"r²SCAN+rVV10": 3.91, "r²SCAN": 3.98, "PBEsol": 3.49, "LDA": 3.49, "HSE06": 5.01}, "lowest_sites_found": [{"what": "anion vacancy", "bonded_sites": ["Zr", "Zr", "Zr"], "nearest_dopant_A": 3.5, "nearest_vacancy_A": 7.0}, {"what": "anion vacancy", "bonded_sites": ["Zr", "Zr", "Zr"], "nearest_dopant_A": 4.4, "nearest_vacancy_A": 7.0}]}, "monoclinic (P2₁/c)": {"search": "PET-MAD relaxed 171 starts, of which 170 kept this phase, and r²SCAN+rVV10 refined 18.", "r²SCAN+rVV10": {"a_b_c_A": [5.334, 5.184, 5.25], "angles_deg": [90.0, 90.0, 98.7], "volume_per_cation_site_A3": 35.87, "by_element": {"Gd": {"coordination": 6.7, "bond_A": 2.313, "bader_charge_e": 2.2}, "Zr": {"coordination": 6.5, "bond_A": 2.137, "bader_charge_e": 2.67}, "O": {"coordination": 3.4, "bond_A": 2.15, "bader_charge_e": -1.35}}}, "r²SCAN": {"a_b_c_A": [5.361, 5.203, 5.253], "angles_deg": [90.0, 90.0, 98.9]}, "PBEsol": {"a_b_c_A": [5.33, 5.18, 5.234], "angles_deg": [90.0, 90.0, 99.2]}, "LDA": {"a_b_c_A": [5.278, 5.139, 5.199], "angles_deg": [90.0, 90.0, 99.1]}, "gap_eV": {"r²SCAN+rVV10": 4.0, "r²SCAN": 4.04, "PBEsol": 3.55, "LDA": 3.51, "HSE06": 5.09}, "last_filled_and_first_empty_levels'_shifts_from_the_polar_phase_eV": {"HSE06": [-0.05, 0.03]}, "lowest_sites_found": [{"what": "anion vacancy", "bonded_sites": ["Gd", "Zr", "Zr"], "nearest_dopant_A": 2.1, "nearest_vacancy_A": 5.5}, {"what": "anion vacancy", "bonded_sites": ["Zr", "Zr", "Zr"], "nearest_dopant_A": 3.6, "nearest_vacancy_A": 5.5}]}, "antipolar orthorhombic (Pbca)": {"search": "PET-MAD relaxed 171 starts, of which 171 kept this phase, and r²SCAN+rVV10 refined 18.", "r²SCAN+rVV10": {"a_b_c_A": [5.284, 5.091, 5.153], "volume_per_cation_site_A3": 34.66, "by_element": {"Gd": {"coordination": 6.8, "bond_A": 2.321, "bader_charge_e": 2.21}, "Zr": {"coordination": 6.6, "bond_A": 2.142, "bader_charge_e": 2.68}, "O": {"coordination": 3.4, "bond_A": 2.154, "bader_charge_e": -1.35}}}, "r²SCAN": {"a_b_c_A": [5.295, 5.104, 5.167]}, "PBEsol": {"a_b_c_A": [5.269, 5.08, 5.14]}, "LDA": {"a_b_c_A": [5.193, 5.06, 5.102]}, "gap_eV": {"r²SCAN+rVV10": 4.09, "r²SCAN": 4.12, "PBEsol": 3.63, "LDA": 3.68, "HSE06": 5.2}, "last_filled_and_first_empty_levels'_shifts_from_the_polar_phase_eV": {"HSE06": [-0.06, 0.13]}, "lowest_sites_found": [{"what": "anion vacancy", "bonded_sites": ["Gd", "Zr", "Zr"], "nearest_dopant_A": 2.0, "nearest_vacancy_A": 5.3}, {"what": "anion vacancy", "bonded_sites": ["Zr", "Zr", "Zr"], "nearest_dopant_A": 3.6, "nearest_vacancy_A": 5.3}]}, "tetragonal (P4₂/nmc)": {"search": "PET-MAD relaxed 171 starts, of which 171 kept this phase, and r²SCAN+rVV10 refined 18.", "r²SCAN+rVV10": {"a_b_c_A": [5.14, 5.139, 5.168], "volume_per_cation_site_A3": 34.12, "by_element": {"Gd": {"coordination": 7.8, "bond_A": 2.361, "bader_charge_e": 2.22}, "Zr": {"coordination": 6.7, "bond_A": 2.154, "bader_charge_e": 2.69}, "O": {"coordination": 3.5, "bond_A": 2.173, "bader_charge_e": -1.36}}, "rms_shift_from_the_pure_phase_A": 0.22, "share_of_Hf_and_Zr_with_eight_bonds_of_those_that_vacancies_allow": 0.9}, "r²SCAN": {"a_b_c_A": [5.154, 5.152, 5.185]}, "PBEsol": {"a_b_c_A": [5.125, 5.124, 5.15]}, "LDA": {"a_b_c_A": [5.082, 5.078, 5.099]}, "gap_eV": {"r²SCAN+rVV10": 4.42, "r²SCAN": 4.41, "PBEsol": 3.91, "LDA": 3.9, "HSE06": 5.57}, "last_filled_and_first_empty_levels'_shifts_from_the_polar_phase_eV": {"HSE06": [-0.05, 0.51]}, "lowest_sites_found": [{"what": "anion vacancy", "bonded_sites": ["Zr", "Zr", "Zr", "Zr"], "nearest_dopant_A": 4.2, "nearest_vacancy_A": 6.3}, {"what": "anion vacancy", "bonded_sites": ["Zr", "Zr", "Zr", "Zr"], "nearest_dopant_A": 4.2, "nearest_vacancy_A": 6.3}]}, "non-polar orthorhombic (Pbcn)": {"search": "PET-MAD relaxed 387 starts, of which 0 kept this phase, and r²SCAN+rVV10 refined 2.", "not_found": "In r²SCAN+rVV10 it relaxed to a structure nearer to the tetragonal phase. It ended 0.19 Å rms from the pure tetragonal phase, with 1 atom over 0.7 Å from its sites, and 12% of the way to the antipolar phase. That end lies at -30.1 meV per formula unit from the polar phase."}}, "r²SCAN+rVV10_structure_of_the_polar_phase": {"cell_A": [[10.587, 0.0, 0.0], [0.0, 10.22, 0.0], [0.0, 0.0, 10.333]], "fractional_positions": {"Gd": "0.0072 0.0046 0.0080; 0.2389 0.5092 0.2593; 0.5041 0.5108 0.5041; 0.4898 0.7473 0.7541", "Zr": "0.0192 0.0047 0.4995; 0.0044 0.2349 0.2569; 0.9873 0.2397 0.7526; 0.0144 0.5043 0.9989; 0.0103 0.5052 0.5056; 0.9838 0.7396 0.2515; 0.9829 0.7382 0.7514; 0.2393 0.0030 0.2505; 0.2332 0.0081 0.7509; 0.2661 0.2372 0.9973; 0.2698 0.2397 0.5019; 0.2336 0.5062 0.7538; 0.2616 0.7367 0.0001; 0.2442 0.7426 0.5195; 0.5144 0.0047 0.9966; 0.5299 0.0339 0.5037; 0.4829 0.2402 0.2397; 0.4851 0.2468 0.7520; 0.5178 0.5036 0.9961; 0.4871 0.7411 0.2315; 0.7349 0.0114 0.2475; 0.7365 0.0068 0.7424; 0.7559 0.2337 0.9831; 0.7739 0.2474 0.4925; 0.7252 0.5273 0.2599; 0.7367 0.5065 0.7456; 0.7661 0.7370 0.9920; 0.7636 0.7473 0.5015", "O": "0.1431 0.1430 0.1318; 0.1263 0.1420 0.3804; 0.1374 0.1388 0.6261; 0.1184 0.1456 0.8728; 0.0523 0.4031 0.1742; 0.1753 0.4042 0.4461; 0.0658 0.4050 0.6837; 0.1792 0.4040 0.9318; 0.1246 0.6496 0.1250; 0.1029 0.6436 0.3863; 0.1249 0.6359 0.6327; 0.1145 0.6378 0.8762; 0.0701 0.9086 0.1983; 0.1909 0.9092 0.4277; 0.0746 0.8958 0.6658; 0.1823 0.8962 0.9147; 0.3869 0.1005 0.1221; 0.3797 0.0907 0.3741; 0.3920 0.1189 0.6232; 0.3662 0.1020 0.8726; 0.3297 0.3365 0.1624; 0.4173 0.3392 0.4030; 0.3209 0.3450 0.6737; 0.4324 0.3377 0.9250; 0.3930 0.6035 0.1260; 0.3691 0.6675 0.3839; 0.3622 0.6104 0.6331; 0.3622 0.5989 0.8846; 0.3189 0.8395 0.1797; 0.3273 0.8642 0.6544; 0.4278 0.8390 0.9462; 0.6353 0.1370 0.1167; 0.6266 0.1527 0.3689; 0.6406 0.1541 0.6188; 0.6139 0.1371 0.8677; 0.5960 0.3959 0.1671; 0.6863 0.4070 0.4178; 0.5709 0.4083 0.6882; 0.6817 0.4000 0.9212; 0.6311 0.6460 0.1223; 0.6174 0.6532 0.3655; 0.6436 0.6429 0.6230; 0.6235 0.6305 0.8804; 0.5707 0.9099 0.1743; 0.6656 0.9065 0.4149; 0.5795 0.9197 0.6569; 0.6748 0.8980 0.9112; 0.8738 0.1523 0.1336; 0.8735 0.1035 0.3753; 0.8903 0.1072 0.6236; 0.8579 0.1079 0.8697; 0.9289 0.3479 0.4085; 0.8241 0.3455 0.6653; 0.9256 0.3393 0.9289; 0.8746 0.5999 0.1286; 0.8607 0.6130 0.3794; 0.8838 0.6092 0.6261; 0.8668 0.5979 0.8749; 0.8257 0.8559 0.1616; 0.9269 0.8461 0.4248; 0.8226 0.8455 0.6704; 0.9233 0.8303 0.9165"}}, "notes_on_the_results": {"doubts": ["Of two searches for the stress-free polar phase, before any neutral vacancy was added, the less distorted cell was kept, which lay 16% of the way to another phase or variant. The other, at 45%, was 22 meV per formula unit lower in r²SCAN+rVV10."]}, "run_times": ["one phase's search with PET-MAD, and its r²SCAN+rVV10 relaxations in our DFT code, 20 runs (94 atoms): 1,242 to 8,361 s each on 4 vCPUs (AMD EPYC).", "tighter r²SCAN+rVV10 relaxations of the phases in our DFT code, 12 runs (94 atoms): 52 to 187 s each on 8 vCPUs (Intel Xeon).", "r²SCAN+rVV10 single points in our DFT code, with a search for lower electronic states and Bader charges (94 atoms): 453 s on 16 vCPUs (AMD EPYC).", "the phases, bands and saddle relaxed again in r²SCAN, in our DFT code, with steps from PET-MAD (94 atoms): 211 s on 8 vCPUs (AMD EPYC).", "tighter r²SCAN relaxations of the phases in our DFT code (94 atoms): 167 s on 8 vCPUs (AMD EPYC).", "r²SCAN single points in our DFT code, with a search for lower electronic states (94 atoms): 187 s on 16 vCPUs (AMD EPYC).", "the phases, bands and saddle relaxed again in PBEsol, in our DFT code, with steps from PET-MAD (94 atoms): 174 s on 8 vCPUs (AMD EPYC).", "tighter PBEsol relaxations of the phases in our DFT code (94 atoms): 252 s on 8 vCPUs (AMD EPYC).", "PBEsol single points in our DFT code, with a search for lower electronic states (94 atoms): 99 s on 16 vCPUs (AMD EPYC).", "the phases, bands and saddle relaxed again in LDA, in our DFT code, with steps from PET-MAD (94 atoms): 173 s on 8 vCPUs (AMD EPYC).", "tighter LDA relaxations of the phases in our DFT code (94 atoms): 101 s on 8 vCPUs (AMD EPYC).", "LDA single points in our DFT code, with a search for lower electronic states (94 atoms): 86 s on 16 vCPUs (AMD EPYC).", "HSE06 single points in our DFT code, with a search for lower electronic states (94 atoms): 64 s on one H200.", "r²SCAN+rVV10 single points in our DFT code, with a search for lower electronic states, 2 runs (94 atoms): 129 to 132 s each on 8 vCPUs (AMD EPYC)."]}